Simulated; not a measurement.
{"formula": "Sc2(CN2)3", "space_group": "R-3c", "property": "band gap under pressure", "method": {"name": "r²SCAN, from cells of slightly less and more volume with the shape and atoms relaxed, at 0 K", "program": "dft", "known_error": "In our tests of r²SCAN on nine mostly stiff crystals without moments, the gap's dE/d ln V was on average 1.0 eV from the measured one and its dE/dP 7 meV per GPa, though a soft crystal's error per GPa can be many times that."}, "notes": ["The remaining notes are on the crystal's structure and ground state.", "The gap in r²SCAN is typically 20 to 30% too narrow, by our tests."], "caution": "Some of these results are doubtful; see the notes after them.", "values": {"gap_slope_with_pressure_meV_per_GPa": 6.1, "gap_slope_with_log_volume_eV": -0.44, "least_direct_gap_slope_with_log_volume_eV": -0.11, "hydrostatic_bulk_modulus_GPa": 71.7}, "structure": {"cell": {"a": 5.959, "c": 28.959}, "sites": [["Sc", "12c", 0, 0, 0.1649], ["C", "18e", 0.3026, 0, 0.25], ["N", "36f", 0.0011, 0.4022, 0.957]], "relaxed_in": "r²SCAN", "starting_structure": "a calculated one from the Materials Project"}, "ground_state": {"method": "r²SCAN", "program": "dft", "energy_above_hull_meV_per_atom": 0, "band_gap_eV": 3.68, "magnetic_order": "none"}, "notes_on_the_results": {"notes": ["With 2% less and more volume (steps of 0.02 in ln V), and the shape and atoms relaxed, the pressure changes by +1.45 and −1.42 GPa, which is a bulk modulus of 71.7 GPa. Each 1% of volume changes a by 0.50% and c by 0.00%.", "The r²SCAN gap changes by +6 meV when squeezed and by −11 meV when stretched, so dE/d ln V is −0.44 eV and dE/dP is 6.1 meV per GPa. The two sides differ, so that slope is rough.", "The least direct gap changes by −2 meV when squeezed and by −6 meV when stretched, so its dE/d ln V is −0.11 eV and its dE/dP is 1.6 meV per GPa. The two sides differ, so that slope is rough.", "A slope of under 1 eV in the volume is within the method's error, so even its sign is unsure."]}, "run_times": {"this_property": ["r²SCAN relaxation in a fixed cell, 5 runs (22 atoms, 196 k-points): from 12 s (1 step) to 26 s (4 steps) on 16 vCPUs, summing to 93 s.", "r²SCAN single point with band energies, 3 runs (22 atoms, 32 k-points, bands at 25 k-points): 7 s each on 4 vCPUs (AMD EPYC), summing to 21 s.", "Together these used 26 vCPU-minutes."]}}